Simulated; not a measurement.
{"title": "an adsorbed WF taking F from the terrace, and leaving as WF₂, on W(110) with 4 F on the cell's terrace", "sort": "a metal adatom's uptake of a ligand, and its desorption", "process": "chemical etching, by neutral molecules or atoms in a vacuum, with no ions, light or solvent", "equation": "*WF + *F → WF₂(g)", "notation": "A star marks an atom or group that is bound to the metal, and (g) one molecule in the gas. The adatom is written with every ligand that touches it, whether or not that also touches the terrace.", "surface": "W(110), with one W adatom as *WF, and 4 further F on the terrace in each cell (3.5 per nm²). A learned potential relaxed 240 arrangements, and DFT 3 of the lowest that have just those ligands on the adatom, a further F near it and a whole terrace. The lowest that kept those ligands and the terrace in DFT began the search for paths. But the energies count from a form that r²SCAN+rVV10 puts about 0.16 eV lower. It came from a later check, which compared the minima that DFT had already met with any new ones that a learned potential proposed and DFT relaxed, with the further F at any distance. Another may be lower still.", "series": [{"series": "A metal's adatom takes a ligand from the terrace and desorbs (the element that it takes: F; the atoms of that element that it already has: 1; its other ligands, which are O atoms: 0; the atoms of that element on the cell's terrace: 4)", "what_changes": "the metal and its face", "here": "W on W(110)"}, {"series": "A metal's adatom takes a ligand from the terrace and desorbs (the metal and its face: W on W(110); the atoms of that element that it already has: 1; its other ligands, which are O atoms: 0; the atoms of that element on the cell's terrace: 4)", "what_changes": "the element that it takes", "here": "F"}, {"series": "A metal's adatom takes a ligand from the terrace and desorbs (the metal and its face: W on W(110); the element that it takes: F; its other ligands, which are O atoms: 0; the atoms of that element on the cell's terrace: 4)", "what_changes": "the atoms of that element that it already has", "here": 1}, {"series": "A metal's adatom takes a ligand from the terrace and desorbs (the metal and its face: W on W(110); the element that it takes: F; the atoms of that element that it already has: 1; the atoms of that element on the cell's terrace: 4)", "what_changes": "its other ligands, which are O atoms", "here": 0}, {"series": "A metal's adatom takes a ligand from the terrace and desorbs (the metal and its face: W on W(110); the element that it takes: F; the atoms of that element that it already has: 1; its other ligands, which are O atoms: 0)", "what_changes": "the atoms of that element on the cell's terrace", "here": 4}], "method": {"slab": "The slab was cut from the bulk crystal, with 4 atomic layers. The lowest 2 are held at the bulk's places. For this record DFT relaxed all but the 32 held atoms of the slab's 70 (W₆₅F₅), in a periodic cell of 10.95 by 10.95 Å at 109° (1.13 nm²) that is 22.5 Å high.", "dft": "Plane-wave PAW DFT, with a cutoff of 570 eV (around which the plane waves fade out), a 3×3 mesh of k-points centred on Γ, Gaussian smearing of 0.2 eV and a dipole correction. Each gas is one molecule in a box, at the same cutoff. Structures were converged on r²SCAN+rVV10's own forces, to 0.03 eV/Å unless a doubt says otherwise, by our optimiser, in which a learned potential only chooses the next point. Each energy is then a single point with a search for lower electronic states, magnetic ones included. The values in rev-vdW-DF2 and RPBE are such single points on r²SCAN+rVV10's structures, and not those methods' own minima or saddles. RPBE has no dispersion term, so can put a state that dispersion binds, as it does a large adsorbed molecule, far too high.", "search": "Paths were searched with the potential PET-MAD (PET-MAD-S 1.6, learned from r²SCAN without spin), with D3(BJ) added. From 2 choices of reacting atoms it relaxed 380 poses with the bonds half made, tried to climb from 26 of them to saddles, and drove the bonds from 56 other starts, and found 14 paths, repeats included. The choices were of these sorts: with F pulled along the terrace; with F pulled off the terrace. 6 of the lowest paths were then tried in DFT. The record gives the lowest, preferring those without side reactions. Each saddle has a negative curvature in DFT, and was followed down on both sides. A lower path, or another reaction altogether, may exist. Beside those counts, a second search from 52 new starts, with another learned potential, offered DFT three further paths. A further search with the first potential set a terrace's F down all around the group, and pulled it in from 8 places where it came to rest. That gave no path, or none that looked clearly better, for DFT to follow. The path leaves out a move of over 1 Å on the terrace. So a learned potential tried 350 hops, turns and uptakes, in search of a whole route, with any minima that the terrace's symmetry or an exchange of like atoms relates taken as one. DFT sized 3 routes, by a few steps of relaxation at new minima, and across the proposed modes of new saddles.", "zero_point_terms": "They are harmonic, from the vibrations of 9 atoms at and around the reacting bonds, with all the others held.", "warnings": "The optimiser's points go through the program's interface for dynamics, which can warn of a trajectory's energy whenever the search jumps to an unrelated structure. A real change of electronic state at a given structure shows against its single point, and is then listed as a doubt."}, "known_errors": ["This sort of step hasn't been checked against measurements. In a related check of 14 measured bonds of H, O, Cl and I atoms to metals, r²SCAN+rVV10 overbound by a mean 12% (28% in the four with a halogen), where RPBE erred by 5%.", "In 25 such steps whose site and path were searched again, from other seeds and harder, the barrier moved by a mean 0.09 eV (16%). It fell by 0.1 to 0.2 eV in four, and rose by 0.1 to 0.5 eV in six. ", "Energies are electronic ones, extrapolated to no smearing, with no zero-point, thermal or entropy terms and no spin–orbit coupling. They hold for this slab and coverage, and the slab's size wasn't varied for this case.", "The adatom stands for one that a step edge, an ion or earlier etching has supplied, and the cost of making it isn't included. Real metals often etch through a thicker reacted layer, or as dimers and trimers, which weren't calculated."], "doubts": ["Some of these results are doubtful; see the notes after them."], "reacting_bonds": {"mechanism_searched": "The adatom binds one more F, which may also stay bound to the terrace. The path ends at the adsorbed WF₂, if that has a minimum, and the desorption is then given only as an energy.", "bonds_to_form": ["W65–F67"], "bonds_free_to_break_or_stay": ["W50–F67", "W62–F67"]}, "outcome": "Two saddles were found on the path. The step's largest rise is from the path's end to the products apart. At the path's end the new ligand is on 1 terrace atom.", "values": [{"quantity": "barrier"}, {"quantity": "reverse barrier"}, {"quantity": "largest rise", "definition": "Each method's own largest rise from one state to a later one, between the reactants and the products, among the states that it calculated. In r²SCAN+rVV10 it's from the path's end to the products apart.", "eV": {"r²SCAN+rVV10": 6.55, "rev-vdW-DF2": 6.28, "RPBE": 5.38}, "agreement": "The slab's 2 methods with dispersion span 0.27 eV, or 4% of r²SCAN+rVV10's value.", "zero_point_term_to_add_eV": {"r²SCAN+rVV10": -0.05}}, {"quantity": "reaction energy", "definition": "The energy of the products apart less that of the surface before the step. It's negative where the step releases energy. The surface after is the lowest of 3 relaxed forms.", "eV": {"r²SCAN+rVV10": 6.53, "rev-vdW-DF2": 6.24, "RPBE": 5.38}, "agreement": "The slab's 2 methods with dispersion agree on the sign, and span 0.29 eV, or 4% of r²SCAN+rVV10's value. RPBE, without dispersion, has the same sign as r²SCAN+rVV10.", "zero_point_term_to_add_eV": {"r²SCAN+rVV10": -0.04}}, {"quantity": "reaction energy before anything leaves", "definition": "The energy of the path's end less that of the surface before the step. The path's end may not be the adsorbed product's lowest form.", "eV": {"r²SCAN+rVV10": -0.03, "rev-vdW-DF2": -0.04, "RPBE": 0.11}, "agreement": "The slab's 2 methods with dispersion agree on the sign, and span 0.01 eV.", "zero_point_term_to_add_eV": {"r²SCAN+rVV10": 0.01}}, {"quantity": "desorption energy of what leaves", "definition": "The energy of the products apart less that of the path's end. It includes the surface's relaxation afterwards, and no barrier to it was searched for. The path's end may not be the adsorbed product's lowest form.", "eV": {"r²SCAN+rVV10": 6.55, "rev-vdW-DF2": 6.28, "RPBE": 5.27}, "agreement": "The slab's 2 methods with dispersion agree on the sign, and span 0.27 eV, or 4% of r²SCAN+rVV10's value. RPBE, without dispersion, has the same sign as r²SCAN+rVV10.", "zero_point_term_to_add_eV": {"r²SCAN+rVV10": -0.05}}, {"quantity": "reaction energy to the lowest adsorbed product found", "definition": "The energy of the lowest adsorbed product found, less that of the surface before the step. It came from a later check, which compared the minima that DFT had already met with any new ones that a learned potential proposed and DFT relaxed. No path to it is given. In it the adatom is on 4 terrace atoms, and has F at 1.95 Å (on 1 terrace atom) and F at 1.96 Å (on 1 terrace atom).", "eV": {"r²SCAN+rVV10": -0.22, "rev-vdW-DF2": -0.18, "RPBE": -0.06}, "agreement": "The slab's 2 methods with dispersion agree on the sign, and span 0.04 eV, or 18% of r²SCAN+rVV10's value. RPBE, without dispersion, has the same sign as r²SCAN+rVV10."}, {"quantity": "desorption energy from the lowest adsorbed product found", "definition": "The energy of the products apart less that of this adsorbed product. No barrier to it was searched for.", "eV": {"r²SCAN+rVV10": 6.74, "rev-vdW-DF2": 6.42, "RPBE": 5.44}, "agreement": "The slab's 2 methods with dispersion agree on the sign, and span 0.32 eV, or 5% of r²SCAN+rVV10's value. RPBE, without dispersion, has the same sign as r²SCAN+rVV10."}], "notes": ["Where two minima follow each other on the path, the saddle between them wasn't located. They can differ in conformation or in bonding.", "In the surface after the step the other adsorbed F atoms are in the lowest arrangement that was relaxed for this record, so the energies to the gas include their rearranging.", "In rev-vdW-DF2 the atoms' moments differ much from r²SCAN+rVV10's in the leaving gas.", "In RPBE the atoms' moments differ much from r²SCAN+rVV10's in the leaving gas."], "states": {"about": "All of these are r²SCAN+rVV10's, unless a key names another method. An atom's number is its place in the cell, and a bonded neighbour is any atom within about 1.3 times the sum of the covalent radii, which at a saddle can be a mere contact. Energies count from the surface before the step, with any arriving gas far away. An imaginary wavenumber is from DFT's curvature along a direction that the optimiser's model gave, so its size is a lower limit. Where a molecule has no bound empty level, its LUMO is a state of its box. A d band's centre is taken from 10 eV below the Fermi level to 5 eV above. The dipole is the whole cell's, and is positive where its positive end is on top.", "in_order": [{"state": "the surface before the step", "is": "a minimum", "energy_eV": 0.0, "lengths_Å": {"W65–F67": 4.2, "W50–F67": 2.12, "W62–F67": 2.1}, "bonded_neighbours_Å": {"W50": "F67 2.12, 10 W at 2.65 to 3.23", "W62": "F67 2.10, 10 W at 2.65 to 3.38", "W65": "F66 1.88, W49 2.51, W64 2.51, W52 2.79, W61 2.80", "F67": "W62 2.10, W50 2.12"}, "bader_charges_e": {"W50": 0.25, "W62": 0.23, "W65": 0.55, "F67": -0.72}, "work_function_eV": 5.5, "d_band_centres_from_the_fermi_level_eV": {"W50": -0.25, "W62": -0.33, "W65": 0.25}, "dipole_e_Å": -0.27}, {"state": "the path's start", "is": "a minimum", "energy_eV": 0.16, "lengths_Å": {"W65–F67": 4.28, "W50–F67": 2.1, "W62–F67": 2.12}, "other_bonds_since_the_reactants": "W53–F68, W55–F70, W56–F69 and W60–F69 formed, and W59–F69 and W63–F70 parted"}, {"state": "saddle 1", "is": "a saddle", "energy_eV": 0.57, "lengths_Å": {"W65–F67": 3.79, "W50–F67": 3.61, "W62–F67": 2.21}, "angles_deg": {"W50–F67–W65": 73, "W62–F67–W65": 119}, "imaginary_wavenumber_per_cm": 103, "bonded_neighbours_Å": {"W50": "10 W at 2.61 to 3.15", "W62": "F67 2.21, 10 W at 2.66 to 3.22", "W65": "F66 1.88, W64 2.51, W49 2.52, W52 2.70, W61 2.85", "F67": "W61 2.13, W62 2.21"}, "bader_charges_e": {"W50": 0.01, "W62": 0.18, "W65": 0.54, "F67": -0.74}, "work_function_eV": 5.37, "dipole_e_Å": -0.18, "other_bonds_since_the_reactants": "W53–F68, W55–F70, W56–F69, W60–F69 and W61–F67 formed, and W59–F69 and W63–F70 parted"}, {"state": "intermediate 1", "is": "a minimum", "energy_eV": 0.38, "lengths_Å": {"W65–F67": 3.63, "W50–F67": 4.6, "W62–F67": 3.32}, "other_bonds_since_the_reactants": "W53–F68, W55–F70, W56–F69, W57–F67, W60–F69 and W61–F67 formed, and W59–F69 and W63–F70 parted"}, {"state": "intermediate 2", "is": "a minimum", "energy_eV": 0.31, "lengths_Å": {"W65–F67": 3.58, "W50–F67": 4.66, "W62–F67": 3.39}, "other_bonds_since_the_reactants": "W53–F68, W55–F70, W56–F69, W56–F70, W57–F67, W60–F69 and W61–F67 formed, and W55–F69, W59–F69 and W63–F70 parted"}, {"state": "saddle 2", "is": "a saddle", "lengths_Å": {"W65–F67": 2.67, "W50–F67": 3.87, "W62–F67": 3.42}, "angles_deg": {"W50–F67–W65": 84, "W62–F67–W65": 123}, "imaginary_wavenumber_per_cm": 100, "bonded_neighbours_Å": {"W50": "10 W at 2.65 to 3.14", "W62": "10 W at 2.66 to 3.16", "W65": "F66 1.88, W64 2.53, W49 2.55, W52 2.60, W61 2.96", "F67": "W61 1.95"}, "bader_charges_e": {"W50": -0.03, "W62": 0.01, "W65": 0.69, "F67": -0.7}, "work_function_eV": 5.54, "dipole_e_Å": -0.29, "other_bonds_since_the_reactants": "W53–F68, W55–F70, W56–F69, W56–F70, W60–F69 and W61–F67 formed, and W55–F69, W59–F69 and W63–F70 parted"}, {"state": "the path's end", "is": "a minimum", "energy_eV": -0.03, "lengths_Å": {"W65–F67": 1.95, "W50–F67": 3.97, "W62–F67": 3.85}, "bonded_neighbours_Å": {"W50": "10 W at 2.64 to 3.13", "W62": "10 W at 2.67 to 3.13", "W65": "F66 1.95, F67 1.95, W64 2.52, W49 2.52, W52 2.86, W61 2.91", "F67": "W65 1.95, W61 2.30"}, "bader_charges_e": {"W50": -0.03, "W62": 0.0, "W65": 0.71, "F67": -0.72}, "work_function_eV": 4.67, "dipole_e_Å": 0.26, "other_bonds_since_the_reactants": "W52–F66, W53–F68, W55–F70, W56–F69, W56–F70, W60–F69 and W61–F67 formed, and W55–F69, W59–F69 and W63–F70 parted"}, {"state": "the surface after the step", "is": "a minimum", "bonded_neighbours_Å": {"W50": "10 W at 2.64 to 3.14", "W62": "10 W at 2.68 to 3.13"}, "bader_charges_e": {"W50": -0.04, "W62": 0.0}, "work_function_eV": 4.98, "dipole_e_Å": 0.07}, {"state": "the leaving gas", "is": "a molecule of WF₂", "lengths_Å": {"W65–F67": 1.82}, "bonded_neighbours_Å": {"W65": "F67 1.82, F66 1.82", "F67": "W65 1.82"}, "bader_charges_e": {"W65": 1.29, "F67": -0.65}, "homo_lumo_gap_eV": {"r²SCAN+rVV10": 2.04}}]}, "structures": {"about": "Positions in Å of the reacting groups and the atoms that hold them, with the vacuum along +z. The minima and saddles are r²SCAN+rVV10's. The slab is periodic in its plane, so two bonded atoms may be printed a cell apart.", "the path's start": "W49 3.67 5.20 12.60; W50 2.76 7.67 12.64; W52 4.52 2.62 12.74; W61 0.95 5.05 12.71; W62 -0.02 7.72 12.72; W64 1.79 2.49 12.61; W65 2.76 3.84 14.50; F66 2.84 3.80 16.38; F67 1.43 7.89 14.26", "saddle 1": "W49 3.68 5.20 12.61; W50 2.75 7.72 12.58; W52 4.53 2.60 12.75; W61 1.03 5.09 12.78; W62 -0.05 7.71 12.68; W64 1.78 2.52 12.63; W65 2.87 3.77 14.52; F66 3.01 3.61 16.38; F67 -0.05 6.17 14.26", "saddle 2": "W49 3.66 5.21 12.62; W50 2.72 7.75 12.61; W52 4.51 2.66 12.76; W61 0.95 5.17 12.89; W62 -0.01 7.76 12.63; W64 1.77 2.53 12.62; W65 2.93 3.70 14.54; F66 3.15 3.43 16.39; F67 0.76 5.25 14.83", "the path's end": "W49 3.66 5.18 12.63; W50 2.73 7.73 12.62; W52 4.55 2.62 12.72; W61 0.91 5.19 12.75; W62 0.00 7.74 12.63; W64 1.79 2.55 12.64; W65 2.75 3.86 14.57; F66 4.30 2.76 15.03; F67 1.21 4.97 15.02"}, "notes_on_the_results": {"doubts": ["By the path's start, W53–F68, W56–F69 and W60–F69 formed, and W59–F69 parted too. The equation doesn't show that, and the energies include it.", "The program warned of the electronic state or energy of the leaving gas (unconfirmed state)."]}, "run_times": ["search for an adatom's site with the learned potential PET-MAD and D3(BJ), 2 runs (70 atoms): 453 to 581 s each on 16 vCPUs (AMD EPYC, Intel Xeon).", "r²SCAN+rVV10 relaxation, with the learned potential PET-MAD choosing the steps, 13 runs (67 to 70 atoms): 122 to 553 s each on 16 vCPUs (AMD EPYC, AMD EPYC 9755, Intel Xeon).", "r²SCAN+rVV10 single point, with a search for lower electronic states, 19 runs (67 to 70 atoms): 543 to 1,636 s each on 16 vCPUs (AMD EPYC, AMD EPYC 9755, Intel Xeon, Intel Xeon 6975P-C, Intel Xeon Platinum 8375C).", "r²SCAN+rVV10 relaxations of a molecule in the DFT code, from several shapes and spins (3 atoms): 1,510 s on 8 vCPUs (AMD EPYC).", "starts for a second search with the learned potential PET-MAD and D3(BJ), 2 runs (70 atoms): 211 to 301 s each on 8 vCPUs (AMD EPYC).", "searches for saddles and their ends with a learned potential, and not DFT, 9 runs (70 atoms): 15 to 66 s each on one shared H100.", "single points on a second search's paths with the learned potential PET-MAD and D3(BJ), 2 runs (70 atoms): 45 to 134 s each on 4 vCPUs (AMD EPYC, Intel Xeon).", "search for the step's paths with the learned potential PET-MAD and D3(BJ), 2 runs (70 atoms): 1,183 to 3,445 s each on 16 vCPUs (AMD EPYC).", "r²SCAN+rVV10 search for saddles and their ends in the DFT code, with the learned potential PET-MAD choosing the steps (70 atoms): 5,079 s on 16 vCPUs (AMD EPYC).", "relaxations with the learned potential PET-MAD and D3(BJ) (67 atoms): 308 s on 8 vCPUs (AMD EPYC).", "r²SCAN+rVV10 relaxation of a molecule in the DFT code, with the learned potential PET-MAD choosing the steps, 3 runs (3 atoms): 294 to 682 s each on 8 vCPUs (AMD EPYC, Intel Xeon).", "r²SCAN+rVV10 single point of a molecule in the DFT code, with a search for lower electronic states, 2 runs (3 atoms): 93 to 317 s each on 8 vCPUs (AMD EPYC).", "rev-vdW-DF2 single point of a molecule in the DFT code, with a search for lower electronic states (3 atoms): 46 s on 8 vCPUs (Intel Xeon).", "RPBE single point of a molecule in the DFT code, with a search for lower electronic states (3 atoms): 29 s on 8 vCPUs (AMD EPYC).", "rev-vdW-DF2 single point, with a search for lower electronic states, 2 runs (70 atoms): 518 to 644 s each on 16 vCPUs (AMD EPYC 9755).", "RPBE single point, with a search for lower electronic states, 2 runs (70 atoms): 528 to 663 s each on 16 vCPUs (AMD EPYC 9755).", "rev-vdW-DF2 single points on 4 structures in the DFT code, with a search for lower electronic states (70 atoms): 2,180 s on 16 vCPUs (AMD EPYC).", "RPBE single points on 4 structures in the DFT code, with a search for lower electronic states (70 atoms): 2,372 s on 16 vCPUs (Intel Xeon).", "r²SCAN+rVV10 force constants by finite differences in the DFT code, 5 runs (67 to 70 atoms): 1,404 to 3,725 s each on 16 vCPUs (AMD EPYC, AMD EPYC 9755, Intel Xeon).", "r²SCAN+rVV10 force constants by finite differences in the DFT code (3 atoms): 95 s on 8 vCPUs (AMD EPYC).", "search for paths from an adatom's other sides with the learned potential PET-MAD and D3(BJ) (70 atoms): 769 s on 16 vCPUs (Intel Xeon).", "relaxations with a learned potential, and not DFT (70 atoms): 1 s on one shared H100.", "r²SCAN+rVV10 rough relaxation of a proposed saddle across its mode in the DFT code, with the learned potential PET-MAD choosing the steps, 9 runs (70 atoms): 168 to 469 s each on 16 vCPUs (AMD EPYC 9755, Intel Xeon 6975P-C).", "r²SCAN+rVV10 rough relaxation of a proposed minimum in the DFT code, with the learned potential PET-MAD choosing the steps, 6 runs (70 atoms): 163 to 554 s each on 16 vCPUs (AMD EPYC 9755)."]}